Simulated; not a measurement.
{"formula": "Y4IrPd3", "space_group": "Pmm2", "property": "optical response and colour of a metal", "method": {"name": "r²SCAN", "program": "dft", "known_error": "In our tests on 21 metals, its reflectance near 633 nm missed the measured one by 4 percentage points in the median, but by 19 to 28 in copper, TiN and AuAl₂, and in an earlier test by 38 in VN."}, "notes": ["The spectrum is that of independent particles, without local fields or spin–orbit coupling. The free electrons' damping isn't calculated, but taken as 0.1 eV. The transitions between bands are smeared by 0.1 eV, and their lifetimes, which would smooth peaks and dips, are left out.", "A reflectance is a flat surface's at normal incidence, and the colour is that of its mirror reflection in daylight. They and ε are means over polarisations. The film is free-standing and has that mean ε, and the sunlight is AM1.5G. The sphere is far smaller than the wavelength, and a value for a range is a mean over photon energy.", "The lowest plasmon is taken as the first energy at which ε₁ rises through zero with an ε₂ under 2, or under 5 if that zero is sharp. The strongest peak of energy loss can lie far higher. Over 8 eV ε₁ often grazes zero, so the plasmon can be many eV wide, and another zero could have counted. Its energy hasn't been tested against measurement."], "structure": {"cell": {"a": 3.736, "b": 4.492, "c": 10.497}, "sites": [["Y", "1a", 0, 0, 0], ["Y", "1b", 0, 0.5, 0.2661], ["Y", "1c", 0.5, 0, 0.4992], ["Y", "1d", 0.5, 0.5, 0.7831], ["Pd", "1a", 0, 0, 0.718], ["Pd", "1b", 0, 0.5, 0.5518], ["Pd", "1c", 0.5, 0, 0.2252], ["Ir", "1d", 0.5, 0.5, 0.0495]], "relaxed_in": "r²SCAN", "starting_structure": "a guess, made by putting other elements into a known structure and scaling its cell"}, "values": {"unscreened_plasma_energy_of_free_electrons_eV": 4.19, "least_unscreened_plasma_energy_over_polarisations_eV": 3.02, "polarisation_of_plasmon_and_onset": "along b", "lowest_plasmon_eV": 11.36, "interband_onset_eV": null, "reflectance_percent": {"450 nm": 47, "550 nm": 51, "633 nm": 52, "650 nm": 52}, "permittivity_at_633_nm": {"ε1": -0.63, "ε2": 17}, "interband_ε2": {"0.5 eV": 33, "0.75 eV": 25, "1 eV": 21, "1.25 eV": 20, "1.5 eV": 23, "2 eV": 17, "3 eV": 12, "5 eV": 6.7}, "plasmonic_quality_−ε1/ε2_at_633_nm": 0.04, "colour_CIELAB": {"L*": 77, "a*": 0, "b*": 3, "C*": 3}, "sunlight_absorbed_by_an_opaque_piece_percent": 44, "daylight_through_a_10_nm_film_percent": 28, "width_of_hyperbolic_range_eV": 0.0, "absorption_of_a_small_sphere_in_water_um2_per_um3": {"400 to 700 nm": 18, "700 to 1350 nm": 6.5}, "mean_interband_ε2_from_800_to_2500_nm": 23}, "ground_state": {"method": "r²SCAN", "program": "dft", "energy_above_hull_meV_per_atom": 15, "magnetic_order": "none"}, "notes_on_the_results": {"notes": ["The free electrons' plasma energy is 4.19 eV (4.2 along a, 5.1 along b and 3.0 along c). The plasmon is given for light polarised along b, where the crystal conducts best. That polarisation's ε₁ first rises through zero at 1.26 eV, but with an ε₂ of 17 that is too damped to count as a plasmon. The lowest zero that is sharp, or has little loss, is the plasmon at 11.36 eV.", "For light polarised along b, the ε₂ of the transitions between bands is already over 1 at 0.3 eV, the lowest energy that is looked at, so no onset is given. A clear window, in which it stays under 1 just above the plasmon, is looked for only where the plasmon lies under 5 eV.", "At 633 nm, by axis, ε is −3.7 + 18i along a, −1.8 + 16i along b and 3.6 + 18i along c. Depending on the polarisation, it reflects 57% along a, 52% along b and 49% along c, a contrast of 8 points.", "The absorption of a small sphere of it in water has no strong, clear peak between 0.5 and 5 eV, but rises to 76 μm² per μm³ by 5 eV. The sphere's plasmon needs ε₁ near −3.5 and a small ε₂.", "From 1.71 eV to 2.42 eV, ε₁ is negative for one polarisation and positive for another, and that is the widest of several such stretches. But to count as hyperbolic it has to be larger in size than ε₂ in both, and no such range is 0.05 eV wide. Within that stretch it comes nearest at 2.00 eV, where ε is −4.1 + 18i along a, −1.8 + 16i along b and 3.9 + 18i along c."]}, "run_times": {"this_property": ["r²SCAN single point with independent-particle optics (8 atoms, 336 k-points, 168-point k-mesh for the optics, 151 bands, k·p interpolation between the k-points): 1.9 min on 4 vCPUs (Intel Xeon)."]}}